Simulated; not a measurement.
{"formula": "Y4GaCTe", "space_group": "Cmcm", "property": "Bader charges", "method": {"name": "r²SCAN, with Bader's analysis of the density", "program": "our DFT code", "known_error": "In our tests on over 100 crystals, our DFT code's and VASP's mean charges of an element differed by 0.01 e in the median, and by about 0.3 e at most, in perchlorates, where our DFT code's match a calculation with all the electrons."}, "notes": ["Sites are numbered by element in the order of the structure's list, and are given only where an element's atoms differ by 0.05 e or more.", "A Bader charge is not an oxidation state: in a salt it's usually smaller, and in an alloy it also counts how the atoms share the space.", "Our own script averages the atoms' charges, and gives any maximum of the density on a bond between two like atoms of a non-metal or metalloid to those atoms.", "Electrons between the atoms, as in an electride, count as an atom's unless the density has a maximum there.", "The values leave out spin–orbit coupling."], "structure": {"cell": {"a": 6.716, "b": 15.424, "c": 6.752}, "sites": [["Y", "4c", 0, 0.0813, 0.25], ["Y", "4c", 0, 0.4071, 0.25], ["Y", "8d", 0.25, 0.25, 0], ["Ga", "4c", 0, 0.8848, 0.25], ["C", "4c", 0, 0.2461, 0.25], ["Te", "4c", 0, 0.6074, 0.25]], "relaxed_in": "r²SCAN", "starting_structure": "a calculated one from the Alexandria database"}, "values": {"mean_charges_e": {"Y": 1.57, "Ga": -2.27, "C": -2.32, "Te": -1.7}, "charges_of_unlike_sites_e": {"Y1": 1.62, "Y2": 1.55, "Y3": 1.56}, "mean_basin_volumes_Å3": {"Y": 17.7, "Ga": 43.0, "C": 18.0, "Te": 43.2}}, "ground_state": {"method": "r²SCAN", "program": "our DFT code", "energy_above_hull_meV_per_atom": 100, "magnetic_order": "none"}, "run_times": {"this_property": ["Our DFT code, r²SCAN single point with Bader charges (14 atoms, 288 k-points): 13 s on 16 vCPUs (AMD EPYC)."]}}